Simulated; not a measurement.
{"formula": "GeO2", "space_group": "P3_121", "property": "a dopant's or impurity's charge states, levels and formation energy", "of": {"defect": "Sb on Ge's site"}, "series": ["Guests on Ge's site in GeO2 (P3_121)", "Sb on Ge's site in different crystals"], "results": {"r²SCAN": {"method": {"name": "r²SCAN supercell at one k-point, searched from several starting structures in PBEsol, corrected for its size, and set against HSE06's band edges, with the energies of the states that are stable or nearly so from a larger supercell of 162 atoms", "program": "VASP 6.6.1 for the supercells and the alignment of the band edges, and our DFT code for the host's permittivities, gap in HSE06 and competing phases, with our own scripts for the search, the relaxations and the size correction", "known_error": "As it's run here, 16 levels of single donors were 0.12 eV from measured ones on average, or 39% of their mean depth. It gave no value for 4 more, which may be the harder ones. The tests of the method as it's run here weren't blind: the calculation, and our rules for which values count, were refined after results on those cases had been seen, though nothing was fitted to them. With earlier builds and no larger supercell, a blind test missed our pass mark on 20 donors, whose depths were 0.15 eV from measured ones on average (75% of the mean depth). Formation energies were checked only for 8 interstitial 3d metals in Si, and were 0.43 eV (16%) from measured ones on average, and mostly too low.", "formation_energies": "They are VASP's, all raised by 0.18 eV, which is our DFT code's difference from it on single points at a charge of +1, each with its own elements. That is because VASP's PAW files here are lighter. At a charge of −1 the shifted energy still lies about 0.13 eV below our DFT code's."}, "values": {"host_band_gap_in_HSE06_eV": 5.49, "stable_charges": [1, -1], "further_charges_may_be_stable": true, "transition_levels": [{"charges": "+1/-1", "above_valence_band_eV": 3.83, "below_conduction_band_eV": 1.65}], "formation_energy_with_fermi_level_at_valence_band_top_eV": {"+1": -1.86, "0": 1.98, "-1": 5.8}, "formation_energy_with_fermi_level_in_mid_gap_eV": 0.88, "growth_for_these_energies": {"favours_the_defect": "most", "chemical_potentials_from_elements_at_0_K_eV": {"Sb": -0.57, "Ge": -1.35}, "in_equilibrium_with": ["solid SbO₂ from the Materials Project"]}, "capture_of_a_carrier": {"charge_before": -1, "captures": "hole", "zero_phonon_line_eV": 3.82, "relaxation_energy_eV": 2.09, "mean_phonon_energy_meV": null, "huang_rhys_factor": null, "emission_peak_if_radiative_eV": 1.72, "emission_width_at_300_K_eV": null}}, "bader_charges": {"method": "Bader's partition of r²SCAN's density in our DFT code, on VASP's structures and spins, in units of e. They are usually much smaller than formal charges.", "by_the_cell's_charge": {"+1": {"guest": 2.98, "atom_that_it_replaces": 2.53, "nearest_neighbours": [{"element": "O", "count": 4, "mean_charge": -1.21, "in_the_perfect_crystal": -1.27}]}, "−1": {"guest": 2.06, "atom_that_it_replaces": 2.53, "nearest_neighbours": [{"element": "O", "count": 3, "mean_charge": -1.28, "in_the_perfect_crystal": -1.27}]}}}, "second_code": {"method": "Our DFT code repeated the stable states in r²SCAN as single points on VASP's structures and spins, with its own PAW files and its own energies of the elements. It then searched each for a lower electronic state, with the spin free and the atoms held. The structures, the band edges, any change in a larger supercell and any hydrogen-like estimate are taken from the first calculation, so those aren't checked.", "levels_above_valence_band": {"(+1/−1)": {"VASP_eV": 3.83, "dft_eV": 3.9, "difference_as_percent_of_the_gap": 1.1}}, "formation_energy_from_the_elements_in_mid_gap": {"dft_eV": 1.66, "difference_as_percent": 11.9}, "search_by_charge": {"+1": "It found no state more than 0.05 eV lower.", "−1": "It found no state more than 0.05 eV lower."}}, "g0w0": {"method": "Our DFT code ran G₀W₀ from r²SCAN, without spin–orbit coupling, on the host's own cell, with a k-mesh of 3×3×3, and on the defect's closed shells, with the supercell's 72 sites and one k-point. A closed shell's quasiparticle gives the level with the atoms held, and our own code corrects that for the cell's size, taking its charge as a point. VASP's energy of the relaxation that follows is added where an electron leaves, and subtracted where one arrives. A level that takes several electrons at once is the mean of its steps. These levels weren't converged in the cell's size or checked against measurements, and a d or f level can depend strongly on the functional from which G₀W₀ starts.", "host's_gap_eV": 6.73, "levels": {"(+1/−1)": {"r²SCAN's_level_as_percent_of_HSE06's_gap": 70, "G₀W₀'s_level_above_its_valence_band_eV": 4.43, "as_percent_of_its_gap": 66, "steps": [{"from_charge": 1, "to_charge": 0, "G₀W₀'s_level_with_the_atoms_held_eV": 5.56, "r²SCAN's_relaxation_energy_eV": 0.86, "change_in_a_larger_supercell_eV": -0.02}, {"from_charge": -1, "to_charge": 0, "G₀W₀'s_level_with_the_atoms_held_eV": 2.02, "r²SCAN's_relaxation_energy_eV": 2.09, "change_in_a_larger_supercell_eV": 0.07}]}}}}, "HSE06": {"method": {"name": "HSE06 supercell at one k-point, with the atoms relaxed from where r²SCAN left them after a search in PBEsol, and corrected for its size, with r²SCAN's changes of energy in a larger supercell of 162 atoms", "program": "Our DFT code, after the semilocal runs in VASP 6.6.1, with our own scripts for the search, the relaxations and the size correction", "known_error": "As it's run here, 19 levels of single donors were 0.10 eV from measured ones on average, or 32% of their mean depth. It gave no value for 1 more, which may be the harder ones. The tests of the method as it's run here weren't blind: the calculation, and our rules for which values count, were refined after results on those cases had been seen, though nothing was fitted to them. With an earlier build of VASP, no larger supercell and the atoms held, a blind test missed our pass mark on 20 donors, whose depths were 0.13 eV from measured ones on average (59% of the mean depth)."}, "values": {"host_band_gap_eV": 5.59, "stable_charges": [1, -1], "transition_levels": [{"charges": "+1/-1", "above_valence_band_eV": 3.85, "below_conduction_band_eV": 1.73}]}}, "DD-RSH-CAM": {"method": {"name": "DD-RSH-CAM supercell at one k-point, with the atoms relaxed from where r²SCAN left them after a search in PBEsol, and corrected for its size, with r²SCAN's changes of energy in a larger supercell of 162 atoms", "program": "Our DFT code, after the semilocal runs in VASP 6.6.1, with our own scripts for the search, the relaxations and the size correction", "known_error": "As it's run here, 20 levels of single donors were 0.15 eV from measured ones on average, or 50% of their mean depth, and mostly too deep. The tests of the method as it's run here weren't blind: the calculation, and our rules for which values count, were refined after results on those cases had been seen, though nothing was fitted to them. With an earlier build of VASP, no larger supercell and the atoms held, a blind test missed our pass mark on 17 donors, whose depths were 0.19 eV from measured ones on average (79% of the mean depth)."}, "values": {"host_band_gap_eV": 8.38, "stable_charges": [1, -1], "transition_levels": [{"charges": "+1/-1", "above_valence_band_eV": 5.64, "below_conduction_band_eV": 2.74}]}}}, "formation_energy_from_the_elements_in_mid_gap": {"about": "The guest comes from its element at 0 K, and any atom that it replaces returns to its own, so no compound limits their chemical potentials. The Fermi level is in the middle of HSE06's gap, and each method has its own lowest charge there. The elements have r²SCAN's structures and magnetic orders in each method, but for weak moments and moves worth under 0.05 eV, and any change that r²SCAN found in a larger supercell is added in each. Unless it's noted otherwise, the r²SCAN and rev-vdW-DF2 values are VASP's, shifted by our DFT code's difference from it on single points in r²SCAN. The HSE06 value comes from the same code and supercells as its levels, with no dispersion forces. The rev-vdW-DF2 value comes from single points in VASP on r²SCAN's structures and spins, at each charge within 0.5 eV of the lowest in r²SCAN. HSE06's and rev-vdW-DF2's formation energies haven't been checked against measurements.", "r²SCAN": {"program": "VASP, shifted towards our DFT code", "charge": 1, "energy_eV": 1.66}, "HSE06": {"program": "our DFT code", "charge": 1, "energy_eV": 1.9, "by_charge_with_fermi_level_at_valence_band_top_eV": {"+1": -0.89, "−1": 6.82}}, "rev-vdW-DF2": {"program": "VASP, shifted towards our DFT code", "charge": 1, "energy_eV": 1.52}, "agreement": {"on_the_sign": "they agree", "spread_eV": 0.38, "spread_as_percent_of_the_mean_size": 22}}, "explaining_quantities": {"about": "These are for the first supercell, and the charges that came out stable, except those whose energy is only an estimate. Each functional relaxes from the last one's structure, and stops once it's predicted to gain under 8 meV more (16 in r²SCAN, after its first step), so distances may be a few hundredths of an Å off its own minimum, or still the last one's. One k-point can split bonds that should be equal, by as much as 6% for a soft centre in a narrow gap, and so a splitting of that size doesn't show a real distortion. A guest's move off its site may be false too. Orbitals are Kohn–Sham ones at the supercell's one k-point, which misses the band edges, and count from that functional's own valence-band top with no correction for the cell's charge, so they aren't transition levels. The nearest atoms needn't all be bonded.", "host_band_edges_on_r²SCAN's_structure_with_the_mean_potentials_aligned": {"r²SCAN": {"valence_band_top_eV": 0.0, "conduction_band_bottom_eV": 4.24}, "HSE06": {"valence_band_top_eV": -0.88, "conduction_band_bottom_eV": 4.61}}, "host_static_permittivity_in_r²SCAN_principal_values": [5.9, 5.9, 6.0], "r²SCAN": {"moments_and_shares": "within VASP's atomic spheres", "nearest_atoms_of_the_replaced_atom_Å": {"O": [1.76, 1.76, 1.77, 1.77]}, "by_charge": {"+1": {"no_atom_moved_in_this_functional": true, "nearest_atoms_Å": {"O": [1.88, 1.88, 1.89, 1.89]}, "guest_off_its_site_Å": 0.02, "largest_move_of_a_host_atom_Å": 0.16, "the_cell's_moment_μB": 0, "highest_filled_orbital": {"eV": 0.01, "percent_on_the_guest": 0}, "lowest_empty_orbital": {"eV": 3.55, "percent_on_the_guest": 25}}, "-1": {"nearest_atoms_Å": {"O": [1.96, 1.96, 2.0, 2.86]}, "guest_off_its_site_Å": 0.51, "largest_move_of_a_host_atom_Å": 1.57, "the_cell's_moment_μB": 0, "highest_filled_orbital": {"eV": 1.15, "percent_on_the_guest": 28}, "lowest_empty_orbital": {"eV": 4.6, "percent_on_the_guest": 1}}}}, "HSE06": {"moments_and_shares": "Hirshfeld's and Voronoi's, in our DFT code", "nearest_atoms_of_the_replaced_atom_Å": {"O": [1.74, 1.74, 1.74, 1.74]}, "by_charge": {"+1": {"nearest_atoms_Å": {"O": [1.85, 1.85, 1.86, 1.86]}, "guest_off_its_site_Å": 0.02, "largest_move_of_a_host_atom_Å": 0.15, "the_cell's_moment_μB": 0, "highest_filled_orbital": {"eV": -0.05, "percent_on_the_guest": 0}, "lowest_empty_orbital": {"eV": 5.05, "percent_on_the_guest": 26}}, "-1": {"nearest_atoms_Å": {"O": [1.93, 1.95, 1.98, 3.0]}, "guest_off_its_site_Å": 0.43, "largest_move_of_a_host_atom_Å": 1.7, "the_cell's_moment_μB": 0, "highest_filled_orbital": {"eV": 1.25, "percent_on_the_guest": 37}, "lowest_empty_orbital": {"eV": 6.12, "percent_on_the_guest": 1}}}}, "DD-RSH-CAM": {"moments_and_shares": "Hirshfeld's and Voronoi's, in our DFT code", "nearest_atoms_of_the_replaced_atom_Å": {"O": [1.71, 1.71, 1.72, 1.72]}, "by_charge": {"+1": {"nearest_atoms_Å": {"O": [1.82, 1.82, 1.83, 1.83]}, "guest_off_its_site_Å": 0.02, "largest_move_of_a_host_atom_Å": 0.14, "the_cell's_moment_μB": 0, "highest_filled_orbital": {"eV": -0.07, "percent_on_the_guest": 0}, "lowest_empty_orbital": {"eV": 7.91, "percent_on_the_guest": 25}}, "-1": {"nearest_atoms_Å": {"O": [1.91, 1.92, 1.95, 3.05]}, "guest_off_its_site_Å": 0.44, "largest_move_of_a_host_atom_Å": 1.78, "the_cell's_moment_μB": 0, "highest_filled_orbital": {"eV": 1.88, "percent_on_the_guest": 46}, "lowest_empty_orbital": {"eV": 8.92, "percent_on_the_guest": 2}}}}}, "structure": {"host": {"relaxed_in": "r²SCAN", "relaxed_by": "our DFT code", "cell": {"a": 4.988, "c": 5.674}, "sites": [["Ge", "3a", 0.4511, 0, "1/3"], ["O", "6c", 0.093, 0.6968, 0.4232]], "starting_structure": "a measured one from the Crystallography Open Database"}, "defect_in_r²SCAN": {"supercell_vectors_Å": [[-4.988, -8.639, 0.0], [-9.975, 0.0, 0.0], [0.0, 0.0, -11.349]], "the_16_nearest_atoms_from_the_guest_by_charge_Å": {"+1": [["O", -1.12, -1.4, 0.57], ["O", -1.12, 1.4, -0.57], ["O", 1.09, 0.37, 1.49], ["O", 1.1, -0.37, -1.48], ["Ge", 1.73, 1.99, 1.96], ["Ge", 1.74, -1.98, -1.96], ["O", -1.6, -1.71, -2.32], ["Ge", -0.88, -2.49, 1.99], ["Ge", -0.87, 2.5, -1.99], ["O", 1.48, -2.92, -0.49], ["O", 1.47, 2.93, 0.49], ["O", -1.62, 1.72, 2.33], ["O", 0.82, -2.61, 2.38], ["O", 0.83, 2.62, -2.37], ["O", -1.68, -1.71, 3.34], ["O", -1.66, 1.73, -3.35]], "-1": [["O", 1.34, 0.55, 1.32], ["O", -0.55, 1.81, -0.52], ["O", 1.34, -0.09, -1.48], ["O", -1.28, -2.47, 0.69], ["O", -1.25, -1.53, -2.3], ["O", -1.25, 1.93, 2.34], ["Ge", 2.1, -1.59, -1.97], ["O", 1.94, -2.64, -0.54], ["Ge", -0.39, 2.74, -1.98], ["Ge", 2.05, 2.07, 1.79], ["O", 1.13, -2.5, 2.4], ["O", -3.45, -0.22, -1.36], ["Ge", -0.6, -2.88, 2.29], ["O", -3.49, 0.63, 1.33], ["O", 1.97, 3.23, 0.46], ["O", -1.31, -1.65, 3.37]]}}}, "notes": {"on all the methods": ["Charges from +1 to −1 were calculated, in a supercell of 72 atoms whose images lie 10.0 Å apart. There, at one mean-value k-point, away from Γ, VASP relaxed 35 defect structures with PBEsol, and then, with r²SCAN, the best at each charge that the defect held. A relaxation stops, often at its first step in the second functional, once it is predicted to gain under 4 meV more in the first or 8 meV in the second (16 after its first step), and that gain is counted. One that runs out of steps may have up to 50 meV left. The size correction (after Kumagai and Oba) uses a static permittivity of 5.9 to 6.0 by axis. Of the structures in PBEsol, 20 began from random distortions, at charges of +1, 0 and −1. Where PBEsol left other forms near the best there, the lowest few were relaxed in r²SCAN too. Last, three in PBEsol began from the best structure of a nearby charge. That stage found no clearly lower state that is counted.", "Only the nearest neighbours are listed, so longer bonds may be left out.", "Every value leaves out spin–orbit coupling, which in r²SCAN hardly changes the host's gap.", "The host was relaxed with its symmetry kept. On a coarser k-mesh that both codes took, VASP's gap with the supercell's PAW files differs from our DFT code's in HSE06 by −0.032 eV (−0.6%), and in DD-RSH-CAM by −0.039 eV (−0.5%).", "DD-RSH-CAM's share of exact exchange comes from the electronic permittivity in r²SCAN, and wasn't made self-consistent. Fitted to the screening in the random-phase approximation on r²SCAN's bands, its inverse range is 1.37 Å⁻¹.", "The search can still miss a lower structure. In 91 settled defects of a random sample, twelve further random starting structures at each charge that they held lowered the least energy at some Fermi level by over 0.1 eV in 11, in r²SCAN's first supercell. The median of those falls was 0.4 eV (17% of the gap), and the largest 1.9 eV. Counting unstable charges too, 27 of 424 states fell by over 0.1 eV. This record's values include no such further random structures.", "To scale any error here, 0.1 eV is 1.8% of this crystal's gap in HSE06. The tests and other runs of ours that the methods' notes cite mostly used earlier builds of the programs."], "on r²SCAN": ["Aligned by the mean electrostatic potential, HSE06's valence-band top lies 0.88 eV below r²SCAN's, and its conduction-band bottom 0.37 eV above r²SCAN's, whose gap is 4.24 eV with the supercell's settings. Unless it is said below, a deep level stays put while those edges move, so its depth changes by that edge's shift.", "With r²SCAN, VASP also relaxed the states that are stable or nearly so in a larger supercell, of 162 atoms whose images lie 14.3 Å apart, and corrected them likewise. That changed their energies by +0.01 eV at +1, −0.01 eV at 0 and +0.07 eV at −1. The results include those changes, while the structures and the relaxation that follows a capture are the first cell's. Any other charge takes the change of the nearest one that was repeated. Counting from the valence-band top, the first cell alone gave (+1/−1) at 3.80 eV.", "The level (+1/−1) takes more than one electron at once, but there the charge 0 lies 0.01 eV higher, so near that a negative U isn't shown.", "At a charge of +1, it has 4 O at 1.88 Å, where Ge had 4 O at 1.75 Å. At a charge of −1, it has 3 O at 1.96 to 2.00 Å, where Ge had 4 O at 1.75 Å (of which 1 O is now 2.86 Å away), and lies 0.5 Å off the site, and one O atom has moved 1.6 Å away from the defect's site.", "At a charge of −1 the defect can capture a hole from the valence-band top, which frees 3.82 eV. The atoms then move, by 11.6 amu^½ Å in mass-weighted distance, and give 2.09 eV to phonons, so the emission peaks at 1.72 eV. Of that relaxation, 0.28 eV is the correction for the cell's size, mostly for the ions' polarisation beyond it. The motion and its forces are only those within the cell. The two states' parabolas cross 0.36 eV up, which is the classical barrier to capture without light. Any error in HSE06's gap passes into these energies. This capture is at the level (0/−1), 3.82 eV above the valence-band top and 1.67 eV below the conduction-band bottom. That isn't among the levels above, since the state at a charge of 0 misses being stable by 0.01 eV where it comes nearest. In that state, with one unpaired electron and 74% of the atoms' spin on one Sb and two O, it has 4 O at 1.95 to 2.02 Å, where Ge had 4 O at 1.75 Å, and lies 0.3 Å off the site. With the atoms held, the captured hole's level lies near its band as the supercell's own run has that, which needn't be at the edge from which these energies count. So it may be mixed with that band's states, which would weaken the forces, and the phonons' energy, the Huang–Rhys factor and any emission's width aren't settled. The hole is taken from its band's edge, though by this method it first traps itself in this crystal, by 0.81 eV, which would lower the zero-phonon line by as much. In our tests of an earlier version of this method in GaN, emission peaks were 0.15 to 0.9 eV too low, or 4 to 26% of its gap.", "O₂ is taken as no richer than at 1000 K and 1 bar, and all else is at 0 K. With the Fermi level less than 1.86 eV above the valence-band top its energy is below zero, so it would form until it had pushed the Fermi level back.", "HSE06 often makes so wide a gap too narrow, by a few tenths of an eV or, in the widest, by over 2 eV, so levels may lie further from one edge or both than is given, and one just inside the true gap may be missed. The edges' error also passes into the formation energies of charged states, and of those with a shallow or localised carrier.", "The chemical potentials rest on energies at 0 K in r²SCAN, by our DFT code, of the elements, the host and any competing phases, each relaxed within its symmetry and searched for lower magnetic states in small cells. Those phases were picked from lists of known and predicted crystals by earlier calculations and learned potentials' estimates, so one may have been missed. Unmeasured cells that seem to be only the host with a little of the guest weren't counted.", "The formation energy depends only on the difference between the two chemical potentials, and other pairs may give the same."], "on HSE06": ["Our DFT code then relaxed the perfect cell and three of the defect's structures in HSE06, on the same lattice. The perfect cell's atoms moved by up to 0.06 Å, which gained 0.86 eV, and the defect's structures were given the same moves beforehand. The valence-band top and the gap of 5.58 eV are HSE06's by our DFT code for the crystal's own cell, whose atoms were relaxed likewise, but on a k-mesh and with its symmetry kept. That widened the gap by 0.10 eV.", "At each structure's end our DFT code searched for a lower electronic state, with the net spin free. The atoms were held in that search, so it can miss a state that is lower only once they have moved. For the states that count it found none more than 0.03 eV lower.", "With r²SCAN, VASP also relaxed the states that are stable or nearly so in a larger supercell, of 162 atoms whose images lie 14.3 Å apart, and corrected them likewise. That changed their energies by +0.01 eV at +1, −0.01 eV at 0 and +0.07 eV at −1. HSE06 wasn't run in that cell, and its energies at those charges are given the same changes. Any other charge takes the change of the nearest one that was repeated.", "As the Fermi level rises through the gap, the defect's charge goes from +1 to −1. (+1/−1) lies 3.85 eV above the valence-band top and 1.73 eV below the conduction-band bottom. It takes more than one electron at once (negative U), and there the charge 0 lies 0.13 eV higher.", "Counting from the valence-band top, the study from r²SCAN's energies, in HSE06's gap of 5.49 eV on r²SCAN's structure, has (+1/−1) at 3.83 eV.", "At a charge of +1, it has 4 O at 1.86 Å, where Ge had 4 O at 1.72 Å. At a charge of −1, it has 3 O at 1.93 to 1.98 Å, where Ge had 4 O at 1.72 Å (of which 1 O is now 3.00 Å away), and lies 0.4 Å off the site, and 2 O atoms have moved 1.3 to 1.7 Å away from the defect's site.", "The defect's own relaxation in HSE06 gained 0.01 eV at +1, 0.06 eV at 0 and 0.36 eV at −1.", "The following capture's numbers are only for information, and aren't settled, since one of its two states isn't counted as stable. At a charge of −1 the defect can capture a hole from the valence-band top, which frees 3.73 eV. The atoms then rearrange, by 13.2 amu^½ Å in mass-weighted distance, and give 2.56 eV to phonons, so the emission peaks at 1.17 eV. Of that relaxation, 0.30 eV is the correction for the cell's size, mostly for the ions' polarisation beyond it. The motion and its forces are only those within the cell. An atom moves by 1.5 Å or more, even to the nearest copy of the final structure. Any error in HSE06's gap passes into these energies. So this capture's relaxation may include a step from one well to another, which one pair of parabolas doesn't describe, and no phonon energy, Huang–Rhys factor, barrier or width is given. This capture is at the level (0/−1), 3.73 eV above the valence-band top and 1.86 eV below the conduction-band bottom. That isn't among the levels above, since the state at a charge of 0 misses being stable by 0.13 eV where it comes nearest. In that state, with one unpaired electron and 79% of the atoms' spin on one Sb and two O, it has 4 O at 1.92 to 2.03 Å, where Ge had 4 O at 1.72 Å, and lies 0.3 Å off the site.", "HSE06 often makes so wide a gap too narrow, by a few tenths of an eV or, in the widest, by over 2 eV, so levels may lie further from one edge or both than is given, and one just inside the true gap may be missed."], "on DD-RSH-CAM": ["Our DFT code then relaxed the perfect cell and three of the defect's structures in DD-RSH-CAM, on the same lattice. The perfect cell's atoms moved by up to 0.12 Å, which gained 3.44 eV, and the defect's structures were given the same moves beforehand. The valence-band top and the gap of 8.38 eV are DD-RSH-CAM's by our DFT code for the crystal's own cell, whose atoms were relaxed likewise, but on a k-mesh and with its symmetry kept. That widened the gap by 0.43 eV. DD-RSH-CAM's share of exact exchange falls from 100% at short range to 34% at long range, which is the inverse of the crystal's electronic permittivity, and is half way between at 0.3 Å.", "At each structure's end our DFT code searched for a lower electronic state, with the net spin free. The atoms were held in that search, so it can miss a state that is lower only once they have moved. For the states that count it found none more than 0.03 eV lower.", "With r²SCAN, VASP also relaxed the states that are stable or nearly so in a larger supercell, of 162 atoms whose images lie 14.3 Å apart, and corrected them likewise. That changed their energies by +0.01 eV at +1, −0.01 eV at 0 and +0.07 eV at −1. DD-RSH-CAM wasn't run in that cell, and its energies at those charges are given the same changes. Any other charge takes the change of the nearest one that was repeated.", "As the Fermi level rises through the gap, the defect's charge goes from +1 to −1. (+1/−1) lies 5.64 eV above the valence-band top and 2.74 eV below the conduction-band bottom. It takes more than one electron at once (negative U), and there the charge 0 lies 0.20 eV higher.", "Counting from the valence-band top, the study from r²SCAN's energies, in HSE06's gap of 5.5 eV, has (+1/−1) at 3.83 eV. That puts (+1/−1) 1.65 eV below HSE06's conduction-band bottom.", "At a charge of +1, it has 4 O at 1.83 Å, where Ge had 4 O at 1.70 Å. At a charge of −1, it has 3 O at 1.91 to 1.95 Å, where Ge had 4 O at 1.70 Å (of which 1 O is now 3.05 Å away), and lies 0.4 Å off the site, and 2 O atoms have moved 1.4 to 1.8 Å away from the defect's site.", "The defect's own relaxation in DD-RSH-CAM gained 0.02 eV at +1, 0.14 eV at 0 and 0.89 eV at −1.", "The following capture's numbers are only for information, and aren't settled, since one of its two states isn't counted as stable. At a charge of −1 the defect can capture a hole from the valence-band top, which frees 5.44 eV. The atoms then rearrange, by 14.1 amu^½ Å in mass-weighted distance, and give 2.93 eV to phonons, so the emission peaks at 2.51 eV. Of that relaxation, 0.34 eV is the correction for the cell's size, mostly for the ions' polarisation beyond it. The motion and its forces are only those within the cell. An atom moves by 1.5 Å or more, even to the nearest copy of the final structure. Any error in DD-RSH-CAM's gap passes into these energies. So this capture's relaxation may include a step from one well to another, which one pair of parabolas doesn't describe, and no phonon energy, Huang–Rhys factor, barrier or width is given. This capture is at the level (0/−1), 5.44 eV above the valence-band top and 2.94 eV below the conduction-band bottom. That isn't among the levels above, since the state at a charge of 0 misses being stable by 0.20 eV where it comes nearest. In that state, with one unpaired electron and 85% of the atoms' spin on one Sb and two O, it has 4 O at 1.88 to 1.99 Å, where Ge had 4 O at 1.70 Å, and lies 0.3 Å off the site.", "In our tests on oxides of Zn, Cd or main-group metals, DD-RSH-CAM's gap was usually wider than the measured one, in nine of them by 0.7 eV on average. So this gap may be too wide, and levels may lie nearer one edge or both than is given."]}, "run_times": ["HSE06 single point, with a search for lower states, in our DFT code, 2 runs (72 atoms): 205 to 296 s each on 8 vCPUs (AMD EPYC).", "HSE06 relaxation, with a search for lower states, in our DFT code, 6 runs (72 atoms): 194 to 2,460 s each on 8 vCPUs (AMD EPYC, Intel Xeon).", "HSE06 band edges of the host in our DFT code (9 atoms): 13 s on 16 vCPUs (AMD EPYC).", "HSE06 relaxation of the host's own cell in our DFT code (9 atoms): 27 s on 8 vCPUs (AMD EPYC).", "HSE06 band edges of the host in our DFT code (9 atoms): 71 s on 8 vCPUs (Intel Xeon).", "DD-RSH-CAM single point, with a search for lower states, in our DFT code, 2 runs (72 atoms): 363 to 686 s each on 8 vCPUs (AMD EPYC, Intel Xeon).", "DD-RSH-CAM relaxation, with a search for lower states, in our DFT code, 6 runs (72 atoms): 320 to 2,322 s each on 8 vCPUs (AMD EPYC, Intel Xeon).", "DD-RSH-CAM band edges of the host in our DFT code (9 atoms): 24 s on 16 vCPUs (AMD EPYC).", "DD-RSH-CAM relaxation of the host's own cell in our DFT code (9 atoms): 123 s on 8 vCPUs (Intel Xeon).", "DD-RSH-CAM band edges of the host in our DFT code (9 atoms): 52 s on 8 vCPUs (Intel Xeon).", "HSE06 single point of a reference in our DFT code, 2 runs (2 atoms): 20 to 36 s each on 8 vCPUs (AMD EPYC).", "r²SCAN single point, with a search for lower states, in our DFT code, 3 runs (72 atoms): 39 to 67 s each on 8 vCPUs (AMD EPYC, Intel Xeon).", "r²SCAN single point of a reference in our DFT code, 2 runs (2 atoms): 4 to 5 s each on 8 vCPUs (AMD EPYC).", "G₀W₀ of the host in our DFT code (9 atoms): 6 s on 16 vCPUs (AMD EPYC).", "G₀W₀ of a doped supercell in our DFT code, 2 runs (72 atoms): 94 to 588 s each on 16 vCPUs (Intel Xeon)."]}